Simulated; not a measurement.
{"formula": "Ag2Zn3F8", "space_group": "C2/m", "property": "infrared spectrum", "method": {"name": "r²SCAN, from the harmonic vibrations at Γ and the Born charges", "program": "dft", "known_error": "In our tests of r²SCAN on 200 measured infrared and Raman lines of 41 crystals, half of the frequencies were within 1.6% and nine in ten within 7%, soft ones worst, but no intensity was compared with a measurement."}, "notes": ["By symmetry, the optical modes are 10Ag + 8Bg, seen in Raman spectra alone; and 7Au + 11Bu, seen in infrared spectra alone.", "Only a few kinds of bond are examined in naming a mode's motion, so it may also stretch others.", "The lines are at their harmonic, transverse frequencies. Stability away from Γ wasn't calculated. Intensities are areas, averaged over directions and for a mole of the formula as it's written. A relative one has the largest as 100, and is null where symmetry forbids the line. Brackets give the direction of the field that is absorbed. Only the main shares of the kinetic energy are given.", "The remaining notes are on the crystal's structure and ground state.", "r²SCAN puts Cu's and Ag's filled d levels too high, so such a compound's gap is typically 1 to 2 eV too narrow, and can close."], "values": {"infrared_active_lines": 18, "strongest_line_cm-1": 318, "its_intensity_km_per_mol": 554, "total_intensity_km_per_mol": 2553, "highest_polar_longitudinal_frequency_cm-1": 455, "lines": [{"frequency_cm-1": 45, "symmetry": "Bg", "relative_intensity": null, "raman_active": true, "kinetic_energy": "Ag 61%, Zn 23%, F 16%"}, {"frequency_cm-1": 62, "symmetry": "Ag", "relative_intensity": null, "raman_active": true, "kinetic_energy": "Ag 95%"}, {"frequency_cm-1": 65, "symmetry": "Au (∥ b)", "relative_intensity": 2, "raman_active": false, "kinetic_energy": "Ag 54%, Zn 31%"}, {"frequency_cm-1": 69, "symmetry": "Bu (⊥ b)", "relative_intensity": 7, "raman_active": false, "kinetic_energy": "Zn 41%, Ag 33%, F 26%"}, {"frequency_cm-1": 82, "symmetry": "Bg", "relative_intensity": null, "raman_active": true, "kinetic_energy": "F 56%, Ag 23%, Zn 21%"}, {"frequency_cm-1": 87, "symmetry": "Ag", "relative_intensity": null, "raman_active": true, "kinetic_energy": "Ag 94%"}, {"frequency_cm-1": 97, "symmetry": "Bu (⊥ b)", "relative_intensity": 12, "raman_active": false, "kinetic_energy": "Ag 42%, F 36%, Zn 22%"}, {"frequency_cm-1": 118, "symmetry": "Bg", "relative_intensity": null, "raman_active": true, "kinetic_energy": "Zn 57%, F 42%"}, {"frequency_cm-1": 123, "symmetry": "Bu (⊥ b)", "relative_intensity": 5, "raman_active": false, "kinetic_energy": "Zn 48%, Ag 28%, F 23%"}, {"frequency_cm-1": 135, "symmetry": "Ag", "relative_intensity": null, "raman_active": true, "kinetic_energy": "F 93%"}, {"frequency_cm-1": 148, "symmetry": "Au (∥ b)", "relative_intensity": 11, "raman_active": false, "kinetic_energy": "Zn 69%, F 24%"}, {"frequency_cm-1": 160, "symmetry": "Au (∥ b)", "relative_intensity": 9, "raman_active": false, "kinetic_energy": "F 92%"}, {"frequency_cm-1": 162, "symmetry": "Bg", "relative_intensity": null, "raman_active": true, "kinetic_energy": "Zn 56%, F 28%, Ag 15%"}, {"frequency_cm-1": 183, "symmetry": "Bu (⊥ b)", "relative_intensity": 2, "raman_active": false, "kinetic_energy": "F 75%, Zn 18%"}, {"frequency_cm-1": 191, "symmetry": "Bu (⊥ b)", "relative_intensity": 22, "raman_active": false, "kinetic_energy": "F 71%, Zn 22%"}, {"frequency_cm-1": 201, "symmetry": "Bg", "relative_intensity": null, "raman_active": true, "kinetic_energy": "F 88%", "motion": "stretches Zn–F"}, {"frequency_cm-1": 210, "symmetry": "Ag", "relative_intensity": null, "raman_active": true, "kinetic_energy": "F 97%"}, {"frequency_cm-1": 219, "symmetry": "Au (∥ b)", "relative_intensity": 32, "raman_active": false, "kinetic_energy": "F 88%", "motion": "stretches Zn–F"}, {"frequency_cm-1": 220, "symmetry": "Bu (⊥ b)", "relative_intensity": 22, "raman_active": false, "kinetic_energy": "F 68%, Zn 30%", "motion": "stretches Zn–F"}, {"frequency_cm-1": 220, "symmetry": "Ag", "relative_intensity": null, "raman_active": true, "kinetic_energy": "F 76%, Zn 24%", "motion": "stretches Zn–F"}, {"frequency_cm-1": 233, "symmetry": "Ag", "relative_intensity": null, "raman_active": true, "kinetic_energy": "F 59%, Zn 37%"}, {"frequency_cm-1": 249, "symmetry": "Bu (⊥ b)", "relative_intensity": 22, "raman_active": false, "kinetic_energy": "Zn 60%, F 36%"}, {"frequency_cm-1": 272, "symmetry": "Bg", "relative_intensity": null, "raman_active": true, "kinetic_energy": "F 95%", "motion": "stretches Zn–F"}, {"frequency_cm-1": 294, "symmetry": "Ag", "relative_intensity": null, "raman_active": true, "kinetic_energy": "F 81%, Zn 19%"}, {"frequency_cm-1": 301, "symmetry": "Au (∥ b)", "relative_intensity": 74, "raman_active": false, "kinetic_energy": "F 76%, Zn 23%", "motion": "stretches Zn–F"}, {"frequency_cm-1": 318, "symmetry": "Bu (⊥ b)", "relative_intensity": 100, "raman_active": false, "kinetic_energy": "F 69%, Zn 30%", "motion": "stretches Zn–F"}, {"frequency_cm-1": 322, "symmetry": "Bg", "relative_intensity": null, "raman_active": true, "kinetic_energy": "F 90%", "motion": "stretches Zn–F"}, {"frequency_cm-1": 346, "symmetry": "Bu (⊥ b)", "relative_intensity": 75, "raman_active": false, "kinetic_energy": "F 73%, Zn 27%", "motion": "stretches Zn–F"}, {"frequency_cm-1": 362, "symmetry": "Bg", "relative_intensity": null, "raman_active": true, "kinetic_energy": "F 84%, Zn 15%", "motion": "stretches Zn–F"}, {"frequency_cm-1": 367, "symmetry": "Au (∥ b)", "relative_intensity": 25, "raman_active": false, "kinetic_energy": "F 85%, Zn 15%", "motion": "stretches Zn–F"}, {"frequency_cm-1": 370, "symmetry": "Bu (⊥ b)", "relative_intensity": 22, "raman_active": false, "kinetic_energy": "F 86%", "motion": "stretches Zn–F"}, {"frequency_cm-1": 372, "symmetry": "Ag", "relative_intensity": null, "raman_active": true, "kinetic_energy": "F 90%", "motion": "stretches Zn–F"}, {"frequency_cm-1": 405, "symmetry": "Au (∥ b)", "relative_intensity": 0, "raman_active": false, "kinetic_energy": "F 94%", "motion": "stretches Zn–F"}, {"frequency_cm-1": 411, "symmetry": "Bu (⊥ b)", "relative_intensity": 17, "raman_active": false, "kinetic_energy": "F 83%, Zn 17%", "motion": "stretches Zn–F"}, {"frequency_cm-1": 427, "symmetry": "Ag", "relative_intensity": null, "raman_active": true, "kinetic_energy": "F 100%", "motion": "stretches Zn–F"}, {"frequency_cm-1": 442, "symmetry": "Ag", "relative_intensity": null, "raman_active": true, "kinetic_energy": "F 96%", "motion": "stretches Zn–F"}]}, "structure": {"cell": {"a": 10.942, "b": 6.244, "c": 5.277, "beta": 92.03}, "sites": [["Ag", "4i", 0.2786, 0, 0.9839], ["Zn", "2a", 0, 0, 0], ["Zn", "4h", 0, 0.2585, 0.5], ["F", "4i", 0.0974, 0, 0.6749], ["F", "4i", 0.3969, 0, 0.3633], ["F", "8j", 0.0988, 0.223, 0.1886]], "relaxed_in": "r²SCAN", "starting_structure": "a calculated one from the Alexandria database"}, "ground_state": {"method": "r²SCAN", "program": "dft", "energy_above_hull_meV_per_atom": 57, "magnetic_order": "none"}, "notes_on_the_results": {"notes": ["The Born charges, as means over directions and each element's atoms, are 1.35 for Ag, 2.22 for Zn and −1.17 for F. A line's dipole needn't follow from the mean Born charges, since their principal values run from −1.47 to −0.73 for F."]}, "run_times": {"this_property": ["r²SCAN DFPT Γ-point phonons, permittivity and Born charges with their ground state (13 atoms, 90 k-points, further k-points of its own for the field's response): 63 s on 16 vCPUs (Intel Xeon)."]}}